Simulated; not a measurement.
{"formula": "BaNiN3", "space_group": "C2/m", "property": "phonon spectrum", "method": {"name": "harmonic phonons by finite displacements in r²SCAN", "program": "The DFT code for the forces and phonopy 4.13 for the interpolation, with our own scripts for the force constants and sums", "known_error": "In our tests of r²SCAN on insulators without moments, the highest optical frequency at Γ, without any longitudinal shift, was typically 1.3% from the measured one (91 crystals) and the entropy at 298 K 1.2% (62), with nine in ten within about 6 and 4%, but one soft polar mode was 30% too low."}, "notes": ["The force constants are from frozen waves at 6 distinct wavevectors, on a superlattice that is at least 8 Å across.", "The LO–TO splitting is from Born charges and ε∞ found by perturbation theory with r²SCAN.", "The sums over the modes are given whether or not the crystal survives to each temperature, and leave out anharmonicity and thermal expansion.", "An instability between the calculated wavevectors could be missed, as could a weak one to a uniform strain.", "The Debye temperature is that of a Debye spectrum with the same mean frequency, and can lie far from the usual one, which rests on the sound waves.", "The dispersion's lines are in the reciprocal axes of the conventional cell, and run from Γ up to the wave that doubles the primitive cell. A point with * is interpolated, which is least sure for the lowest branches, and can make a real mode imaginary. At ζ = 0 the longitudinal modes have their shift for that direction. On a superlattice under 10 Å across, a low mode with * can be off by half or more, as one was in our test of HfVGe. Here the interpolation may well make the lowest modes too soft.", "A negative frequency is an imaginary one.", "Wavevectors q are in the reciprocal axes of the conventional cell."], "caution": "Some of these results are doubtful; see the notes after them.", "structure": {"cell": {"a": 11.519, "b": 4.411, "c": 7.71, "beta": 101.69}, "sites": [["Ba", "4i", 0.1726, 0, 0.2976], ["Ni", "4i", 0.4647, 0, 0.3572], ["N", "4i", 0.3549, 0, 0.9935], ["N", "4i", 0.3755, 0, 0.5303], ["N", "4i", 0.4014, 0, 0.1404]], "relaxed_in": "r²SCAN", "starting_structure": "a calculated one from the Alexandria database"}, "values": {"has_imaginary_modes": false, "highest_frequency_cm-1": 2004, "optical_frequencies_at_gamma_cm-1": [83, 84, 86, 99, 104, 123, 126, 128, 148, 148, 160, 168, 244, 297, 334, 345, 446, 448, 479, 494, 500, 609, 611, 621, 703, 1906, 2003], "frequencies_at_zone_boundary_cm-1": {"q = (0, 0, 1/2)": [24, 28, 58, 60, 78, 94, 96, 109, 126, 127, 132, 138, 151, 163, 166, 243, 298, 336, 344, 445, 451, 477, 495, 499, 609, 609, 625, 708, 1983, 2003], "q = (1, 0, 1/2)": [32, 61, 67, 70, 85, 95, 103, 112, 121, 121, 129, 138, 146, 159, 169, 240, 294, 336, 346, 446, 450, 467, 507, 517, 607, 612, 651, 693, 1939, 1986], "q = (1, 0, 0)": [40, 54, 59, 66, 67, 105, 110, 111, 117, 128, 131, 138, 143, 167, 171, 238, 295, 333, 346, 447, 449, 469, 504, 520, 605, 614, 649, 690, 1965, 1966], "q = (1/2, 1/2, 1/2)": [41, 56, 69, 75, 88, 90, 106, 109, 117, 126, 136, 143, 155, 160, 163, 285, 302, 345, 353, 448, 451, 469, 493, 502, 605, 611, 623, 690, 1951, 1958], "q = (1/2, 1/2, 0)": [42, 58, 59, 86, 90, 91, 104, 113, 123, 123, 135, 135, 147, 159, 165, 286, 301, 344, 361, 446, 449, 470, 492, 502, 605, 613, 622, 693, 1925, 1970]}, "dispersion_cm-1": {"(ζ, 0, 0)": {"ζ = 0": [0, 0, 0, 83, 84, 86, 99, 110, 123, 127, 128, 148, 148, 168, 189, 244, 297, 334, 345, 446, 448, 491, 500, 501, 609, 614, 639, 703, 1931, 2003], "ζ = 1/2*": [20, 25, 66, 73, 74, 85, 110, 111, 119, 125, 129, 145, 146, 169, 179, 242, 296, 333, 346, 446, 449, 477, 502, 513, 606, 614, 644, 698, 1941, 1992], "ζ = 1": [40, 54, 59, 66, 67, 105, 110, 111, 117, 128, 131, 138, 143, 167, 171, 238, 295, 333, 346, 447, 449, 469, 504, 520, 605, 614, 649, 690, 1965, 1966]}, "(0, ζ, 0)": {"ζ = 0": [0, 0, 0, 83, 84, 86, 104, 110, 123, 126, 148, 148, 148, 160, 168, 244, 297, 345, 368, 446, 448, 479, 494, 500, 609, 611, 621, 703, 1906, 2003], "ζ = 1/2*": [51, 57, 62, 73, 95, 102, 102, 109, 116, 122, 134, 139, 148, 160, 166, 293, 293, 340, 366, 446, 449, 470, 491, 503, 606, 613, 621, 693, 1924, 1970], "ζ = 1": [40, 54, 59, 66, 67, 105, 110, 111, 117, 128, 131, 138, 143, 167, 171, 238, 295, 333, 346, 447, 449, 469, 504, 520, 605, 614, 649, 690, 1965, 1966]}, "(0, 0, ζ)": {"ζ = 0": [0, 0, 0, 83, 84, 86, 99, 104, 123, 128, 140, 148, 148, 160, 168, 244, 297, 334, 345, 446, 448, 479, 497, 500, 609, 611, 621, 703, 1982, 2003], "ζ = 1/4*": [-5, 16, 29, 72, 81, 90, 98, 106, 119, 128, 133, 144, 151, 161, 167, 244, 304, 335, 346, 445, 450, 477, 495, 500, 605, 614, 622, 706, 1982, 2003], "ζ = 1/2": [24, 28, 58, 60, 78, 94, 96, 109, 126, 127, 132, 138, 151, 163, 166, 243, 298, 336, 344, 445, 451, 477, 495, 499, 609, 609, 625, 708, 1983, 2003]}}, "density_of_states": {"bin_width_cm-1": 200, "percent_of_modes": [50, 13, 17, 13, 0, 0, 0, 0, 0, 7, 0]}, "mean_frequency_cm-1": 390, "mean_frequency_by_element_cm-1": {"Ba": 95, "Ni": 246, "N": 537}, "debye_temperature_of_the_mean_frequency_K": 748, "widest_gap_cm-1": 1198, "branch_groups": [{"branches": 15, "range_cm-1": [0, 191], "kinetic_energy_percent": {"Ba": 40, "N": 34, "Ni": 27}}, {"branches": 2, "range_cm-1": [238, 304], "kinetic_energy_percent": {"N": 77, "Ni": 21}}, {"branches": 2, "range_cm-1": [333, 370], "kinetic_energy_percent": {"N": 90}}, {"branches": 2, "range_cm-1": [445, 451], "kinetic_energy_percent": {"N": 88, "Ni": 12}}, {"branches": 3, "range_cm-1": [467, 520], "kinetic_energy_percent": {"N": 97}}, {"branches": 3, "range_cm-1": [601, 651], "kinetic_energy_percent": {"N": 71, "Ni": 29}}, {"branches": 1, "range_cm-1": [688, 708], "kinetic_energy_percent": {"N": 84, "Ni": 16}}, {"branches": 2, "range_cm-1": [1906, 2004], "kinetic_energy_percent": {"N": 100}}], "zero_point_energy_meV_per_atom": 72.5, "vibrational_free_energy_meV_per_atom": {"50 K": 72, "100 K": 68, "200 K": 53, "298 K": 30, "600 K": -78, "1000 K": -274}, "vibrational_entropy_J_per_K_mol_atoms": {"50 K": 3.7, "100 K": 9.7, "200 K": 19.2, "298 K": 26.4, "600 K": 41.1, "1000 K": 52.9}, "isochoric_heat_capacity_J_per_K_mol_atoms": {"50 K": 6.2, "100 K": 11.1, "200 K": 16.5, "298 K": 19.3, "600 K": 22.4, "1000 K": 23.7}, "isochoric_specific_heat_at_298_K_J_per_g_K": 0.405, "mean_on_site_force_constant_N_per_m": {"Ba": 87, "Ni": 351, "N": 475}, "rms_displacement_along_one_axis_at_298_K_Å": null, "rms_displacement_along_one_axis_at_0_K_Å": null, "rms_displacement_by_axis_at_298_K_Å": null}, "ground_state": {"method": "r²SCAN", "program": "dft", "energy_above_hull_meV_per_atom": 55, "magnetic_order": "none"}, "notes_on_the_results": {"notes": ["No mode is imaginary at the wavevectors that were calculated. Between them the interpolation dips to 15i cm⁻¹ in a few modes, which is probably its own error. Calculated directly at q = (0, 0, 1/6), where it gave 15i, the lowest mode is 10 cm⁻¹.", "The optical frequencies at Γ are without the shift of the longitudinal modes, which takes none above the highest.", "The zone's boundary is listed only where a wave doubles the cell. The softest mode there has 64% of its kinetic energy on Ba and 27% on Ni, and moves the atoms mostly along a.", "The displacements are unsettled and may be far off, and the sums at 50 to 200 K are less sure than the rest, since they rest on the longest waves, which the interpolation makes too soft.", "The remaining notes are on the crystal's structure and ground state.", "At its size, the gap in r²SCAN is typically 20 to 40% too narrow, by our tests, and can be under half the real one."]}, "run_times": {"this_property": ["r²SCAN single point (10 atoms, 288 k-points): 24 s on 4 vCPUs (AMD EPYC).", "r²SCAN single point, 93 runs: from 11 s (10 atoms, 288 k-points) to 1.8 min (60 atoms, 60 k-points) on 16 vCPUs (AMD EPYC), summing to 47 min.", "r²SCAN DFPT permittivity and Born charges with their ground state (10 atoms, 200 k-points, further k-points of its own for the field's response): 23 s on 16 vCPUs (AMD EPYC).", "phonopy, phonon spectrum and thermal properties from given force constants (10 atoms): 3 s on 4 vCPUs (Intel Xeon).", "phonopy, phonon density of states from given force constants (10 atoms): 2 s on 4 vCPUs (Intel Xeon).", "phonopy, phonon dispersion from given force constants (10 atoms): 1 s on 4 vCPUs (Intel Xeon).", "Together these used 13 vCPU-hours."]}}